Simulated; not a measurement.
{"formula": "Ni3Sn2S2", "space_group": "R-3m", "property": "electric field gradients and quadrupole couplings", "method": {"name": "r²SCAN", "program": "our DFT code", "known_error": "In our tests on 74 crystals, 83 quadrupole couplings of various elements lay typically 10% from the measured ones, and within 25% four times in five, though small ones can be far off."}, "notes": ["The gradients are for atoms at rest. Vzz is the tensor's principal value of largest size. A coupling is the size of eQVzz/h, for the isotope's tabulated quadrupole moment Q (Stone, IAEA, INDC(NDS)-0833, 2021). A site's number counts its element's sites in the structure's order.", "Spin–orbit coupling is left out, which can move the gradients at and beside Sn. In our tests it moved some heavy elements' by next to nothing, and Bi's in Bi₂Se₃ by over half.", "The gradient at Ni is less sure than the known error says. In our repeats of gradients over 0.3 × 10²¹ V/m² that passed our other checks, our DFT code's and VASP's sizes differed by over a quarter at 17 of 48 sites of Ni and 12 of 44 of Ir, against 4% of all others."], "caution": "Some of these results are doubtful; see the notes after them.", "structure": {"cell": {"a": 5.503, "c": 13.048}, "sites": [["Ni", "9d", 0.5, 0, 0.5], ["Sn", "3a", 0, 0, 0], ["Sn", "3b", 0, 0, 0.5], ["S", "6c", 0, 0, 0.2794]], "relaxed_in": "r²SCAN", "starting_structure": "a measured one from the Crystallography Open Database"}, "values": {"sites": {"Ni": {"Vzz_1e21_V_per_m2": -0.8, "asymmetry": 0.99, "isotope": "61Ni", "quadrupole_coupling_size_MHz": 3.12, "highest_NQR_line_MHz": 1.8}, "Sn1": {"Vzz_1e21_V_per_m2": -26.8, "asymmetry": 0.0}, "Sn2": {"Vzz_1e21_V_per_m2": 30.6, "asymmetry": 0.0}, "S": {"Vzz_1e21_V_per_m2": -0.37, "asymmetry": 0.0, "Vzz_axis": "along c", "isotope": "33S", "quadrupole_coupling_size_MHz": 0.621, "highest_NQR_line_MHz": 0.311}}}, "ground_state": {"method": "r²SCAN", "program": "our DFT code", "energy_above_hull_meV_per_atom": 0, "magnetic_order": "none"}, "notes_on_the_results": {"notes": ["By Löwdin's projections, S's p orbital along the axis of Vzz holds 1.53 electrons, and the two across it 1.53 each on average. These counts move charge from anions to cations, so they compare only between sites with like neighbours, and to about 0.03 electron. So small an imbalance says little about the gradient.", "At Ni, Sn1 and Sn2, a coarser mesh of k-points may change the gradient by up to a quarter, or by 0.04 × 10²¹ V/m² where it is small.", "Where the asymmetry is near 1, Vzz's sign and axis say little."]}, "run_times": {"this_property": ["Our DFT code, r²SCAN single point with electric field gradients (7 atoms, 15×15×15 k-mesh): 7 s on 16 vCPUs (AMD EPYC).", "Our DFT code, r²SCAN single point with electric field gradients (7 atoms, 12×12×12 k-mesh): 12 s on 4 vCPUs (AMD EPYC).", "Our DFT code, r²SCAN single point (7 atoms, 9×9×9 k-mesh): 21 s on 4 vCPUs (AMD EPYC).", "Together these used 4.1 vCPU-minutes."]}}